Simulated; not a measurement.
{"formula": "SrMnOS", "space_group": "Pnma", "property": "orbital make-up of the electronic states", "method": {"name": "r²SCAN, with Löwdin's projections of the states", "program": "our DFT code", "known_error": "In our tests on 61 crystals, our DFT code and VASP agreed within 0.05 eV on a centre and 1 point on a share nine times in ten, but another choice of orbitals often changes a share by 10 to 60% of itself, and typically moves a centre by 0.1 eV, or by 0.3 for an early metal's d and 0.7 for a metal's p."}, "notes": ["Our DFT code projects the states on free atoms' orbitals, made orthogonal by Löwdin's method, and our own script averages over energy, so counts and shares are approximate.", "A shell's centre is the mean energy of the middle 80% of its filled states, over all its element's atoms, and its marks are the means around their 10% and 90% points. Its count includes its share of the bonds, so a formally empty shell has one too.", "What a shell has below the lowest energy that is counted, as in the 2s bands of N, O and F, is left out, so its count can be short.", "Energies are from the valence-band top, and states are counted down to −12 eV. A shell may have gaps between its marks, so its centre is a mean and needn't be a level. Weight in a distant band can pull a mark far out, and the centre too.", "The shares of the highest filled and the lowest empty state are means over any states that are degenerate with them. Those within 0.3 eV can differ, since a flatter band nearby can outweigh that state.", "The rest of the states lies in shells that aren't named, such as most elements' outer s, or in no orbital, as between the atoms. At the lowest empty state it is so large that the named shells are a poor description. Most metals' empty p shells aren't projected on, so their neighbours' counts and shares take in part of that weight.", "The empty d shell of Sr is projected on for the shares, and not for the counts.", "The d shell of Sr is wide enough to take in part of the neighbours' states, so its weight in the filled states can be too high.", "The remaining notes are on the crystal's structure and ground state.", "r²SCAN can choose the wrong magnetic order, or give one to a crystal that really has none."], "caution": "The crystal's structure or ground state is in some doubt; see the notes after the results.", "structure": {"cell": {"a": 6.007, "b": 3.962, "c": 13.535}, "sites": [["Sr", "4c", 0.2513, 0.25, 0.0924], ["Mn", "4c", 0.3284, 0.25, 0.8132], ["O", "4c", 0.1601, 0.25, 0.6896], ["S", "4c", 0.2548, 0.25, 0.4156]], "relaxed_in": "r²SCAN", "starting_structure": "a calculated one from the Open Quantum Materials Database"}, "values": {"filled_shells": {"Mn 3d": {"electrons_per_atom": 5.3, "centre_eV": -1.85, "lower_mark_eV": -4.0, "upper_mark_eV": -0.2}, "O 2p": {"electrons_per_atom": 5.3, "centre_eV": -3.27, "lower_mark_eV": -4.6, "upper_mark_eV": -0.7}, "S 3p": {"electrons_per_atom": 5.3, "centre_eV": -2.58, "lower_mark_eV": -3.8, "upper_mark_eV": -0.7}}, "shares_within_0.3_eV_of_the_valence_band_top_percent": {"Mn 3d": 56, "O 2p": 21, "S 3p": 16, "Sr 4d": 3, "the rest": 4}, "shares_within_0.3_eV_of_the_conduction_band_bottom_percent": {"Mn 3d": 42, "Sr 4d": 29, "O 2p": 2, "S 3p": 1, "the rest": 25}, "shares_of_the_highest_filled_state_percent": {"Mn 3d": 55, "O 2p": 21, "S 3p": 19, "Sr 4d": 2, "the rest": 4}, "shares_of_the_lowest_empty_state_percent": {"Sr 4d": 6, "Mn 3d": 5, "O 2p": 3, "S 3p": 1, "the rest": 85}}, "ground_state": {"method": "r²SCAN", "program": "our DFT code", "energy_above_hull_meV_per_atom": 4, "magnetic_order": "antiferromagnetic"}, "notes_on_the_results": {"notes": ["The remaining notes are on the crystal's structure and ground state.", "Without a U, the gap in r²SCAN of a compound with moments on an open d shell can be several times too narrow."]}, "run_times": {"this_property": ["Our DFT code, r²SCAN single point with density of states, 2 runs (32 atoms, 48 k-points, 252-point k-mesh for the density of states, spin-polarised): 1.9 to 2.6 min each on 16 vCPUs (AMD EPYC).", "Of these, the runs added for the analysis of the shells (methods run: r²SCAN) used 41 vCPU-minutes.", "Of these, the runs added for the analysis of the band edges (methods run: r²SCAN) used 31 vCPU-minutes.", "A calculation may also rest on runs that weren't added for it."]}}